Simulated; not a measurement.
{"formula": "RbHgI", "space_group": "P4/nmm", "property": "relaxed structure and formation energy", "method": {"name": "r²SCAN+rVV10", "program": "our DFT code"}, "notes": ["A learned potential took the relaxation's first steps, and DFT finished it. No distortion of lower symmetry was looked for, except any that an order of spins or orbitals brings, so the crystal may be unstable against one.", "The values with spin–orbit coupling rest on a further run, with no atom moved. All the others leave it out. In our tests on six compounds, our DFT code and VASP differed by 0.01 eV per atom on average in the coupling's effect on the formation energy.", "The hull is built from a list of measured and predicted phases of these elements, in the same method. Most of those were relaxed by a learned potential and then loosely by DFT, which in a few left the potential's cell as it was.", "The formation energy is relative to bcc Rb, solid Hg and solid I₂.", "Our list of phases has no other structure of this formula, so none was compared.", "The gap in r²SCAN+rVV10 is typically 20 to 30% too narrow, by our tests."], "structure": {"origin_choice": 2, "cell": {"a": 5.05, "c": 9.562}, "sites": [["Rb", "2c", 0.25, 0.25, 0.3034], ["Hg", "2a", 0.75, 0.25, 0], ["I", "2c", 0.25, 0.25, 0.6832]], "relaxed_in": "r²SCAN+rVV10", "before_relaxation": {"source": "a calculated one from the Alexandria database", "space_group": "P4/nmm", "origin_choice": 2, "cell": {"a": 5.188, "c": 10.381}, "sites": [["Rb", "2c", 0.25, 0.25, 0.3224], ["Hg", "2a", 0.75, 0.25, 0], ["I", "2c", 0.25, 0.25, 0.6795]]}}, "values": {"formation_energy_eV_per_atom": -1.038, "energy_above_hull_meV_per_atom": 102, "cohesive_energy_eV_per_atom": 2.05, "band_gap_eV": 1.79, "gap_is_direct": false, "least_direct_gap_eV": 2.7, "density_g_per_cm3": 5.62, "volume_Å3_per_atom": 40.64, "magnetic_order": "none", "formation_energy_with_spin_orbit_eV_per_atom": -1.005, "band_gap_with_spin_orbit_eV": 1.7, "least_direct_gap_with_spin_orbit_eV": 2.62, "dimensions_of_bonding": 3, "is_polar": false, "nearest_neighbours_Å": {"Hg–Hg": 3.57, "Rb–I": 3.57}, "neighbours": {"Rb": "5 I (4 at 3.57 and 1 at 3.63 Å) and 4 Hg at 3.85 Å", "Hg": "4 Hg at 3.57 Å and 4 Rb at 3.85 Å", "I": "5 Rb (4 at 3.57 and 1 at 3.63 Å) [IRb₅ square pyramid]"}, "lowest_mixture_of_other_formulas": [{"formula": "RbI", "space_group": "Fm-3m", "share_of_atoms": 0.667, "formation_energy_eV_per_atom": -1.71, "structure_is_from": "the Materials Project"}, {"formula": "Hg", "share_of_atoms": 0.333}], "energy_above_that_mixture_meV_per_atom": 102}, "notes_on_the_results": {"notes": ["No moments survive from a start with parallel spins.", "The band gap is indirect, from Z to M. The least direct gap lies at Z."], "on_the_method": {"known_error": "On compounds with a large volume per atom in our tests, it missed measured formation enthalpies by 0.06 eV per atom and volumes by 1.7% on average. Its competing phases and elements may have used any of our builds. Put on one zero, their energies agreed within 0.13 meV per atom in nine of ten, but about one magnetic run in fifty ended in another state."}}, "run_times": {"relaxation_and_ground_state": ["The learned potential PET-MAD, first guess at the structure, which DFT may not use (6 atoms): 9 s on 4 vCPUs (AMD EPYC).", "Our DFT code, r²SCAN+rVV10 single point, 2 runs (6 atoms): 8 s (32 k-points) and 12 s (75 k-points, spin-polarised) on 4 vCPUs (Intel Xeon).", "Our DFT code, r²SCAN+rVV10 relaxation (6 atoms, 75 k-points, 6 steps): 25 s on 4 vCPUs (Intel Xeon).", "Our DFT code, r²SCAN+rVV10 relaxation (6 atoms, 192 k-points, 2 steps): 8 s on 16 vCPUs (Intel Xeon).", "Our DFT code, r²SCAN+rVV10 single point with band energies, 3 runs (6 atoms, 75 k-points): from 12 s (bands at 6 k-points) to 17 s (bands at 44 k-points) on 4 vCPUs (Intel Xeon), summing to 42 s.", "Our DFT code, r²SCAN+rVV10+SOC single point with band energies (6 atoms, 32 k-points, bands at 12 k-points): 6 s on 16 vCPUs (Intel Xeon).", "Together these used 10 vCPU-minutes."]}}